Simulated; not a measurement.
{"formula": "Ta2CuGa3", "space_group": "P6_3/mmc", "property": "orbital make-up of the electronic states", "method": {"name": "r²SCAN, with Löwdin's projections of the states", "program": "our DFT code", "known_error": "In our tests on 61 crystals, our DFT code and VASP agreed within 0.05 eV on a centre and 1 point on a share nine times in ten, but another choice of orbitals often changes a share by 10 to 60% of itself, and typically moves a centre by 0.1 eV, or by 0.3 for an early metal's d and 0.7 for a metal's p."}, "notes": ["Our DFT code projects the states on free atoms' orbitals, made orthogonal by Löwdin's method, and our own script averages over energy, so counts and shares are approximate.", "A shell's centre is the mean energy of the middle 80% of its filled states, over all its element's atoms, and its marks are the means around their 10% and 90% points. Its count includes its share of the bonds, so a formally empty shell has one too.", "Energies are from the Fermi level, and states are counted down to −12 eV, or −17 for Ta 5d, Ga 4s and Ga 4p. A shell may have gaps between its marks, so its centre is a mean and needn't be a level. Weight in a distant band can pull a mark far out, and the centre too.", "Densities of states are of both spins, and are converged to about 5%, except beside narrow peaks and in dips. Those at the Fermi level are averaged over about 0.1 eV, so beside a steep edge they take in its tail.", "The rest of the states lies in shells that aren't named, such as most elements' outer s, or in no orbital, as between the atoms. Most metals' empty p shells aren't projected on, so their neighbours' counts and shares take in part of that weight.", "These states are calculated without spin–orbit coupling, which would split Ta 5d."], "values": {"filled_shells": {"Ta 5d": {"electrons_per_atom": 4.1, "centre_eV": -2.34, "lower_mark_eV": -6.0, "upper_mark_eV": -0.7}, "Cu 3d": {"electrons_per_atom": 9.7, "centre_eV": -4.07, "lower_mark_eV": -5.0, "upper_mark_eV": -2.6}, "Ga 4s": {"electrons_per_atom": 0.9, "centre_eV": -8.22, "lower_mark_eV": -11.5, "upper_mark_eV": -3.4}, "Ga 4p": {"electrons_per_atom": 2.4, "centre_eV": -4.72, "lower_mark_eV": -9.6, "upper_mark_eV": -1.6}}, "states_at_the_fermi_level_per_eV_per_atom": 0.17, "mean_states_per_eV_per_atom_in_ranges_from_the_fermi_level": {"−1.5 to 0 eV": 0.48, "−0.3 to 0 eV": 0.19, "0 to 0.3 eV": 0.16, "0 to 1.5 eV": 0.31}, "shares_at_the_fermi_level_percent": {"Ta 5d": 71, "Ga 4p": 17, "Cu 3d": 5, "Ga 4s": 1, "the rest": 6}, "states_at_the_fermi_level_per_eV_per_atom_of_its_element": {"Ta 5d": 0.36, "Cu 3d": 0.055, "Ga 4s": 0.004, "Ga 4p": 0.057}}, "structure": {"cell": {"a": 5.053, "c": 7.937}, "sites": [["Ta", "4f", "1/3", "2/3", 0.0669], ["Cu", "2a", 0, 0, 0], ["Ga", "6h", 0.8299, 0.6598, 0.25]], "relaxed_in": "r²SCAN", "starting_structure": "a calculated one from the Alexandria database"}, "ground_state": {"method": "r²SCAN", "program": "our DFT code", "energy_above_hull_meV_per_atom": 0, "magnetic_order": "none"}, "notes_on_the_results": {"notes": ["Within 1.5 eV of the Fermi level the density of states, per eV and atom and averaged over about 0.1 eV, is highest (0.93) at −1.30 eV. Within 1.5 eV of the Fermi level it is lowest (0.14) at +0.05 eV."]}, "run_times": {"this_property": ["Our DFT code, r²SCAN single point with density of states (12 atoms, 320 k-points, 2,025-point k-mesh for the density of states): 17 s on 16 vCPUs (AMD EPYC)."]}}